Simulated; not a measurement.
{"formula": "CuSb6O8(SO4)2", "space_group": "P-1", "property": "altermagnetism and spin splitting", "method": {"name": "r²SCAN+rVV10", "program": "dft", "known_error": "Its classing of a given order agreed with a second analysis for all 137 antiferromagnets in our tests, so it is as sure as the calculated order and structure."}, "notes": ["The values leave out spin–orbit coupling.", "The remaining notes are on the crystal's structure and ground state.", "r²SCAN binds monovalent Cu in oxides too weakly against divalent Cu and the metal, by about 0.1 eV for each Cu atom in our test against measurement. So it makes Cu₂O unstable against CuO and Cu, though the real one is stable.", "Without a U, the gap in r²SCAN+rVV10 of a compound with moments on an open d shell can be several times too narrow.", "r²SCAN+rVV10 can choose the wrong magnetic order, or give one to a crystal that really has none."], "values": {"is_altermagnet": false, "largest_spin_moment_within_a_sphere_μB": 0.66}, "structure": {"cell": {"a": 5.514, "b": 7.654, "c": 9.263, "alpha": 96.38, "beta": 93.7, "gamma": 109.89}, "sites": [["Cu", "1a", 0, 0, 0], ["Sb", "2i", 0.2963, 0.9822, 0.7195], ["Sb", "2i", 0.3423, 0.3561, 0.303], ["Sb", "2i", 0.3432, 0.6635, 0.9829], ["O", "2i", 0.0361, 0.1601, 0.1835], ["O", "2i", 0.058, 0.5187, 0.2715], ["O", "2i", 0.1056, 0.2602, 0.5981], ["O", "2i", 0.2482, 0.85, 0.2533], ["O", "2i", 0.3232, 0.7343, 0.4791], ["O", "2i", 0.3313, 0.129, 0.9227], ["O", "2i", 0.4422, 0.7985, 0.7961], ["O", "2i", 0.4639, 0.48, 0.1278], ["S", "2i", 0.1284, 0.7121, 0.3559]], "relaxed_in": "r²SCAN+rVV10", "starting_structure": "a measured one from the Crystallography Open Database"}, "ground_state": {"method": "r²SCAN+rVV10", "program": "dft", "energy_above_hull_meV_per_atom": 9, "magnetic_order": "antiferromagnetic"}, "notes_on_the_results": {"notes": ["In the calculated order, spins are parallel out to 5.51 Å, and opposed in all of the Cu–Cu pairs at 7.65 Å and in all at 7.76 Å. The real crystal's pattern can be another.", "It isn't an altermagnet, since a translation takes one spin's atoms to the other's, which makes the two spins' bands the same at every k-point. None of the orders that were searched is one."]}}